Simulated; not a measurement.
{"formula": "Ca2AsP", "space_group": "P-6m2", "property": "orbital make-up of the electronic states", "method": {"name": "r²SCAN+rVV10, with Löwdin's projections of the states", "program": "our DFT code", "known_error": "In our tests on 61 crystals, our DFT code and VASP agreed within 0.05 eV on a centre and 1 point on a share nine times in ten, but another choice of orbitals often changes a share by 10 to 60% of itself, and typically moves a centre by 0.1 eV, or by 0.3 for an early metal's d and 0.7 for a metal's p."}, "notes": ["Our DFT code projects the states on free atoms' orbitals, made orthogonal by Löwdin's method, and our own script averages over energy, so counts and shares are approximate.", "A shell's centre is the mean energy of the middle 80% of its filled states, over all its element's atoms, and its marks are the means around their 10% and 90% points. Its count includes its share of the bonds, so a formally empty shell has one too.", "Energies are from the valence-band top, and states are counted down to −17 eV. A shell may have gaps between its marks, so its centre is a mean and needn't be a level. Weight in a distant band can pull a mark far out, and the centre too.", "The shares of the highest filled and the lowest empty state are means over any states that are degenerate with them. Those within 0.3 eV can differ, since a flatter band nearby can outweigh that state.", "The rest of the states lies in shells that aren't named, such as most elements' outer s, or in no orbital, as between the atoms. Most metals' empty p shells aren't projected on, so their neighbours' counts and shares take in part of that weight.", "The empty d shell of Ca is projected on for the shares, and not for the counts.", "The d shell of Ca is wide enough to take in part of the neighbours' states, so its weight in the filled states can be too high."], "caution": "The crystal's structure or ground state is in some doubt; see the notes after the results.", "values": {"filled_shells": {"As 4s": {"electrons_per_atom": 1.8, "centre_eV": -10.48, "lower_mark_eV": -11.8, "upper_mark_eV": -8.4}, "As 4p": {"electrons_per_atom": 4.5, "centre_eV": -2.36, "lower_mark_eV": -4.0, "upper_mark_eV": -1.0}, "P 3p": {"electrons_per_atom": 4.5, "centre_eV": -2.64, "lower_mark_eV": -4.7, "upper_mark_eV": -1.1}}, "shares_within_0.3_eV_of_the_valence_band_top_percent": {"As 4p": 45, "P 3p": 36, "Ca 3d": 17, "the rest": 2}, "shares_within_0.3_eV_of_the_conduction_band_bottom_percent": {"Ca 3d": 55, "As 4p": 27, "P 3p": 5, "As 4s": 3, "the rest": 11}, "shares_of_the_highest_filled_state_percent": {"As 4p": 47, "P 3p": 40, "Ca 3d": 12, "the rest": 1}, "shares_of_the_lowest_empty_state_percent": {"Ca 3d": 29, "As 4p": 28, "P 3p": 14, "As 4s": 10, "the rest": 19}}, "structure": {"cell": {"a": 4.532, "c": 11.193}, "sites": [["Ca", "1a", 0, 0, 0], ["Ca", "1d", "1/3", "2/3", 0.5], ["Ca", "2i", "2/3", "1/3", 0.2441], ["As", "2g", 0, 0, 0.3848], ["P", "2h", "1/3", "2/3", 0.1039]], "relaxed_in": "r²SCAN+rVV10", "starting_structure": "a calculated one from the Alexandria database"}, "ground_state": {"method": "r²SCAN+rVV10", "program": "our DFT code", "energy_above_hull_meV_per_atom": 17, "magnetic_order": "none"}, "notes_on_the_results": {"notes": ["The remaining notes are on the crystal's structure and ground state.", "In r²SCAN+rVV10, a gap as narrow as this crystal's is often half the real one, or less."]}, "run_times": {"this_property": ["Our DFT code, r²SCAN+rVV10 single point with density of states, 2 runs (8 atoms, 192 k-points, 980-point k-mesh for the density of states): 14 to 15 s each on 16 vCPUs (AMD EPYC).", "Of these, the runs added for the analysis of the shells (methods run: r²SCAN+rVV10) used 4.0 vCPU-minutes.", "Of these, the runs added for the analysis of the band edges (methods run: r²SCAN+rVV10) used 3.7 vCPU-minutes.", "A calculation may also rest on runs that weren't added for it."]}}